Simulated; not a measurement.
{"film": "amorphous In–Ga–Zn oxide (In:Ga:Zn = 1:2:1)", "defect": "one added H", "series": "Added H atoms in amorphous In–Ga–Zn oxide (In:Ga:Zn = 1:2:1), from site to site", "method": "Plane-wave PAW DFT in our DFT code, at the one k-point (¼, ¼, ¼) and at the film's own fixed lattice. r²SCAN found the structures, with the middle of a smooth cutoff at 330 eV in the searches and then at 540 eV. HSE06, DD-PBE0 and HISS are single points at those structures, at 510 eV. DD-PBE0 has 1/ε∞ = 0.287 of exact exchange, by the film's calculated ε∞, and HISS is a double range-separated hybrid. An even number of electrons was relaxed without spin, and then tested for a lower magnetic state in r²SCAN, but in the hybrids only at saddles with a narrow gap. \"HSE06, relaxed\" is no single point, but has each structure converged again in HSE06. At each charge DFT relaxed starting structures about the site, and for a full shell that stayed there a learned potential proposed more. The lowest form at the site was taken, which needn't be the lowest in the cell. Where hops were searched, it then settled, step by step, into any lower minimum that it reaches with its electrons kept, either over less than 0.2 eV or, if that minimum is no hop away, by a way no higher than its lowest hop. Values are for the settled form unless they say otherwise. H was searched throughout one sphere, of radius 3.5 Å about an O, so its forms lie at different places. At +1 it's a hydroxyl. At −1 it was searched as H⁻ on metal, and separately as a hydroxyl beside two electrons that metals trap within 4.2 Å of the H, and a level takes the lower of those in each method unless it says otherwise. That second search mostly began by drawing two metals together as the O between them made way. It had no learned potential, hops or settling, so how fast its form arises is unknown, and charge 0 wasn't started from it. A hop moves an O or H by over 1.5 Å to another site, or changes what an H is bonded to. It keeps any trapped electrons at every minimum and saddle on its way, and in r²SCAN has a barrier back of at least 0.15 eV. Its barrier is r²SCAN's highest saddle over the start, with no zero-point energy or correction for images. Where it has several, those within 0.1 eV of that one were tested too, and some lower ones, as where its prefactor is large. Its rate adds the waiting time over any of them that lengthens the wait by a quarter or more in some method. An untested one may still be the slowest. A rate is along that one way, and counts no time in any minimum but the start. A hop's end may fall further. A single hop may be undone, so these aren't the activation energies of diffusion. Climbing-image nudged elastic bands (NEBs) ran towards the likeliest neighbouring minima. A saddle was sought at each hump, and any that converged was relaxed down both sides, until saddles, or NEBs with no hump, joined the two ends, or a few rounds had run. The lowest hops found are given, with each sort of end in turn. Rates are from harmonic transition-state theory with quantum modes and no thermal expansion, times Skodje and Truhlar's tunnelling factor for a parabolic barrier. A prefactor is one saddle's rate divided by exp(−barrier/kT), so it includes the zero-point energy, which the barrier leaves out. Every method's rate has r²SCAN's prefactor, in which any other mode within 15 cm⁻¹ of zero counts as 15. The modes are the whole cell's, at the lower cutoff. Structures and charges are r²SCAN's. In, Ga and Zn count as bonded to O within 2.65, 2.35 and 2.5 Å, and to H within 2.45, 2.2 and 2.25. A bond to O is broken or made if it passes that by 0.15 Å on both sides. Coordinates are in Å from the O, the vacant site, the H or the middle of two H.", "film's_making": "The film is modelled by 8 cubic, periodic and stoichiometric cells of 171 atoms, with no surface and no hydrogen of their own. A learned potential cooled each from a melt, at 10 K/ps from 1,900 to 700 K, at no pressure. r²SCAN relaxed the cells to zero pressure, though a cube keeps a shear stress of about 1 GPa, and aged them: it put a vacancy (neutral, and +2) or a proton at each O, or a hydride beside each metal atom, relaxed, undid that and relaxed again, and kept any form that was over 0.04 eV lower with no O–O or metal–metal bond. A wider search can still find lower ones. A sputtered or ALD film isn't made so, and its structure may differ.", "known_errors": "At 34 sites r²SCAN's search was repeated with twice the effort and another seed. Of their 50 lowest barriers, 37 stayed within 0.05 eV. The rest moved by a median of 24%, and three several-fold, mostly as the defect began in another form. At the full cutoff and with opposite finite differences, 12 hops' r²SCAN prefactors moved by 0.08 of a decade (root mean square; 20%), but the harmonic approximation itself wasn't tested. Converged again in cells eight times as large, in r²SCAN at the lower cutoff, 61 barriers moved by 0.10 eV (root mean square; 12% of their mean), and most where the defect rearranges the film widely. Nine more had saddles whose filled level lay over r²SCAN's conduction edge or within 0.3 eV of it, and at least four of those ionised. Even with their electrons kept at the defect, the nine fell by 25% on average (17% in HSE06 at those structures), and two by over 75%. At the same structures, 31 r²SCAN barriers differed in VASP by 0.05 eV (root mean square; 6%). Against the RPA at the same structures, 36 barriers of defects with H were on average 12% lower in r²SCAN, and 7 to 8% in HSE06 and DD-PBE0, while HISS's scattered by 12%. For 24 of bare vacancies, the root mean square difference was 5% in HSE06 and DD-PBE0, 10% in r²SCAN and 14% in HISS. ", "lab_check": "We found no measurement of single hops in a film, or of H⁻'s, so only H⁺'s long-range diffusion was tested. For H⁺ in crystalline In₂O₃, HSE06's diffusivity at 450 °C was 6 times the measured one, within our bar of 30 times, but its activation energy was 44% (0.21 eV) too high, which misses our bar of 25%. In amorphous InGaZnO₄, HSE06's diffusivity (a geometric mean of eight cells) was off from four measured ones by a factor of 12 (from the logarithms' root mean square), within the bar of 30, being about 12 times too low at 100 °C and 19 times too high at 400. Its activation energy was 54% (0.44 eV) over the slope through those four, which misses the bar of 25%, and the other methods' were 46 to 68% over. The search was widened after the first comparison, in which HSE06 had a factor of 14 and 61%. The four are from one study, by way of a later paper's figure, of films rich in H whose ratio we took to be 1:1:1, and don't lie on one line: deuterium's slope up to 200 °C is 0.89 eV, and H's from 300 °C is 1.29. In crystalline ZnO, where we set no bar as measured slopes disagree, HSE06's diffusivity at 300 °C was about 85 times two measured ones, which traps may lower. Models of films' anneals and transistors' drift that were built on like calculations have missed their tests against measurements.", "cell": {"atoms": "In18 Ga36 Zn18 O99", "side_Å": 12.93, "film's_density_g/cm³": 5.66}, "site": "cell 8, site 113, an O that was chosen at random, apart from its cell's others", "charges": [{"charge": "+1", "start": {"hydrogen_is": "a hydroxyl", "hydrogen": [{"nearest_O_Å": 0.985, "next_O_Å": 1.76, "between_those_O_Å": 2.66, "nearest_O's_metals": "Ga at 1.87 Å (4 O), Zn at 2.10 Å (5 O)", "Bader_charge_e": 0.63}]}, "search": "16 relaxations at neighbouring places, 57 NEBs and 61 saddles, after pooling with another search in this cell", "hops": [{"hop": "the proton moves to another O", "saddles_on_the_way": 3, "at_the_highest": "a rearrangement on the way", "H_moves_Å": [1.61], "film's_change": {"furthest_move": "O by 0.59 Å", "move_over_0.5_Å": "2 O", "bonds_broken": "1 Zn–O", "bonds_made": "1 In–O and 1 Ga–O"}, "saddle": {"its_unstable_mode_moves_most": "Ga", "hydrogen": [{"nearest_O_Å": 0.984, "next_O_Å": 2.13, "between_those_O_Å": 3.11, "nearest_O's_metals": "Ga at 2.08 Å (6 O), In at 2.27 Å (5 O), In at 2.32 Å (6 O), Zn at 2.40 Å (4 O)", "Bader_charge_e": 0.61}], "moving_O's_metals": "Ga at 1.82 Å (4 O), Zn at 1.93 Å (5 O), Ga at 2.33 Å (5 O)", "atoms_within_3.5_Å_of_the_moving_O_xyz": "O 0.00 0.00 0.00; Ga -0.47 1.43 -1.03; Zn 0.18 -1.75 -0.80; H -2.04 -0.37 0.49; Ga 2.27 -0.08 0.50; O 2.19 -0.76 -1.21; O 1.98 1.39 1.54; Ga 0.55 1.01 2.71; O -1.26 0.81 2.54; O -0.04 1.00 -2.78; O 2.06 -1.61 1.56; O -2.98 -0.46 0.77; O 0.52 2.98 -0.76; O -2.23 2.05 -0.97; O -1.20 -3.02 -0.09; Zn 1.73 0.39 -2.80", "imaginary_wavenumber_cm⁻¹": 108}, "end": {"hydrogen_is": "a hydroxyl", "hydrogen": [{"nearest_O_Å": 0.984, "next_O_Å": 1.98, "between_those_O_Å": 2.96, "nearest_O's_metals": "Ga at 2.08 Å (6 O), In at 2.27 Å (5 O), In at 2.33 Å (6 O), Zn at 2.41 Å (4 O)", "Bader_charge_e": 0.62}]}, "end_over_the_start_eV": {"r²SCAN": 0.37, "HSE06": 0.47, "DD-PBE0": 0.49, "HISS": 0.56, "HSE06, relaxed": 0.48}, "barrier_eV": {"r²SCAN": 0.69, "HSE06": 0.83, "DD-PBE0": 0.88, "HISS": 1.0, "HSE06, relaxed": 0.84}, "barrier's_range_across_methods": {"eV": 0.31, "percent_of_their_mean": 37}, "zero-point_change_eV": -0.06, "rates": {"100 °C": {"prefactor_THz": 36.0, "log10_of_the_rate_per_second": {"r²SCAN": 4.2, "HSE06": 2.3, "DD-PBE0": 1.7, "HISS": 0.0, "HSE06, relaxed": 2.2}, "range_in_decades": 4.2, "H's_rate_over_D's": 1.0}, "250 °C": {"prefactor_THz": 30.0, "log10_of_the_rate_per_second": {"r²SCAN": 6.8, "HSE06": 5.5, "DD-PBE0": 5.0, "HISS": 3.8, "HSE06, relaxed": 5.4}, "range_in_decades": 3.0, "H's_rate_over_D's": 1.0}, "400 °C": {"prefactor_THz": 28.0, "log10_of_the_rate_per_second": {"r²SCAN": 8.3, "HSE06": 7.2, "DD-PBE0": 6.9, "HISS": 6.0, "HSE06, relaxed": 7.1}, "range_in_decades": 2.3, "H's_rate_over_D's": 1.0}}}, {"hop": "the proton moves to another O", "saddles_on_the_way": 4, "at_the_highest": "H turns on its O", "H_moves_Å": [4.11], "film's_change": {"furthest_move": "Zn by 1.91 Å", "move_over_0.5_Å": "2 Zn and 4 O", "bonds_broken": "5 Zn–O", "bonds_made": "1 In–O, 1 Ga–O and 3 Zn–O"}, "saddle": {"its_unstable_mode_moves_most": "H", "hydrogen": [{"nearest_O_Å": 0.962, "next_O_Å": 2.16, "between_those_O_Å": 3.0, "nearest_O's_metals": "Ga at 1.92 Å (6 O), Zn at 1.93 Å (4 O)", "Bader_charge_e": 0.56}], "atoms_within_3.5_Å_of_the_moving_H_xyz": "H 0.00 0.00 0.00; O -0.06 0.12 -0.95; O 1.21 0.25 1.76; Zn 1.81 -1.17 0.62; Ga -0.84 1.83 -1.35; O -0.92 2.14 0.71; Zn -0.05 -1.36 -2.20; O 1.00 -2.43 -0.55; Ga -0.03 1.56 2.27; O -1.96 -1.63 1.07; In -2.66 0.49 0.97; Zn -0.67 -3.00 0.58; O -2.77 1.08 -0.98; O 0.96 2.68 -1.48; O -1.56 0.39 2.78", "imaginary_wavenumber_cm⁻¹": 262}, "end": {"hydrogen_is": "a hydroxyl", "hydrogen": [{"nearest_O_Å": 0.979, "next_O_Å": 2.02, "between_those_O_Å": 2.99, "nearest_O's_metals": "Zn at 2.00 Å (4 O), Ga at 2.01 Å (6 O), Zn at 2.16 Å (4 O)", "Bader_charge_e": 0.58}]}, "end_over_the_start_eV": {"r²SCAN": 0.5, "HSE06": 0.61, "DD-PBE0": 0.63, "HISS": 0.69, "HSE06, relaxed": 0.63}, "barrier_eV": {"r²SCAN": 0.78, "HSE06": 0.88, "DD-PBE0": 0.89, "HISS": 0.92, "HSE06, relaxed": 0.9}, "barrier's_range_across_methods": {"eV": 0.14, "percent_of_their_mean": 16}, "zero-point_change_eV": -0.04, "rates": {"100 °C": {"prefactor_THz": 47.0, "log10_of_the_rate_per_second": {"r²SCAN": 3.2, "HSE06": 1.8, "DD-PBE0": 1.6, "HISS": 1.2, "HSE06, relaxed": 1.6}, "range_in_decades": 1.9, "H's_rate_over_D's": 1.2}, "250 °C": {"prefactor_THz": 45.0, "log10_of_the_rate_per_second": {"r²SCAN": 6.2, "HSE06": 5.2, "DD-PBE0": 5.1, "HISS": 4.8, "HSE06, relaxed": 5.0}, "range_in_decades": 1.4, "H's_rate_over_D's": 1.2}, "400 °C": {"prefactor_THz": 46.0, "log10_of_the_rate_per_second": {"r²SCAN": 7.8, "HSE06": 7.1, "DD-PBE0": 7.0, "HISS": 6.8, "HSE06, relaxed": 6.9}, "range_in_decades": 1.1, "H's_rate_over_D's": 1.2}}}, {"hop": "the proton moves to another O", "saddles_on_the_way": 4, "at_the_highest": "H turns on its O", "H_moves_Å": [2.72], "film's_change": {"furthest_move": "Zn by 1.94 Å", "move_over_0.5_Å": "2 Zn, 1 Ga and 2 O", "bonds_broken": "1 Ga–O and 4 Zn–O", "bonds_made": "1 In–O, 2 Ga–O and 2 Zn–O"}, "saddle": {"its_unstable_mode_moves_most": "H", "hydrogen": [{"nearest_O_Å": 0.955, "next_O_Å": 2.4, "between_those_O_Å": 2.8, "nearest_O's_metals": "Ga at 1.84 Å (4 O), Zn at 1.87 Å (4 O)", "Bader_charge_e": 0.59}], "atoms_within_3.5_Å_of_the_moving_H_xyz": "H 0.00 0.00 0.00; O -0.72 0.07 -0.62; O 1.88 -0.68 -1.33; O 1.67 1.20 1.27; Ga 2.38 -0.25 0.37; Zn -1.96 -1.32 -0.58; Ga -0.97 1.65 -1.54; Ga 0.26 0.90 2.50; O 1.70 -1.68 1.34; O -1.53 0.64 2.19; O 0.14 2.97 -0.97; Zn 1.34 0.35 -2.92; O -0.35 1.13 -3.17", "imaginary_wavenumber_cm⁻¹": 437}, "end": {"hydrogen_is": "a hydroxyl", "hydrogen": [{"nearest_O_Å": 0.992, "next_O_Å": 1.64, "between_those_O_Å": 2.59, "nearest_O's_metals": "Ga at 1.87 Å (4 O), Zn at 1.89 Å (4 O)", "Bader_charge_e": 0.63}]}, "end_over_the_start_eV": {"r²SCAN": 0.6, "HSE06": 0.64, "DD-PBE0": 0.65, "HISS": 0.66, "HSE06, relaxed": 0.65}, "barrier_eV": {"r²SCAN": 1.07, "HSE06": 1.11, "DD-PBE0": 1.11, "HISS": 1.09, "HSE06, relaxed": 1.12}, "barrier's_range_across_methods": {"eV": 0.06, "percent_of_their_mean": 5}, "zero-point_change_eV": -0.01, "rates": {"100 °C": {"prefactor_THz": 24.0, "log10_of_the_rate_per_second": {"r²SCAN": -1.0, "HSE06": -1.6, "DD-PBE0": -1.6, "HISS": -1.3, "HSE06, relaxed": -1.8}, "range_in_decades": 0.7, "H's_rate_over_D's": 1.4}, "250 °C": {"prefactor_THz": 26.0, "log10_of_the_rate_per_second": {"r²SCAN": 3.1, "HSE06": 2.7, "DD-PBE0": 2.8, "HISS": 2.9, "HSE06, relaxed": 2.6}, "range_in_decades": 0.5, "H's_rate_over_D's": 1.3}, "400 °C": {"prefactor_THz": 28.0, "log10_of_the_rate_per_second": {"r²SCAN": 5.4, "HSE06": 5.1, "DD-PBE0": 5.2, "HISS": 5.3, "HSE06, relaxed": 5.0}, "range_in_decades": 0.4, "H's_rate_over_D's": 1.3}}}, {"hop": "the proton moves to another O", "saddles_on_the_way": 4, "H_moves_Å": [2.94], "film's_change": {"furthest_move": "Zn by 1.91 Å", "move_over_0.5_Å": "2 Zn and 3 O", "bonds_broken": "1 In–O and 4 Zn–O", "bonds_made": "1 In–O, 1 Ga–O and 2 Zn–O"}, "saddle": {"its_unstable_mode_moves_most": "H", "hydrogen": [{"nearest_O_Å": 1.232, "next_O_Å": 1.26, "between_those_O_Å": 2.42, "nearest_O's_metals": "Zn at 1.96 Å (4 O), Zn at 2.09 Å (4 O), In at 2.18 Å (6 O)", "Bader_charge_e": 0.59}], "atoms_within_3.5_Å_of_the_moving_H_xyz": "H 0.00 0.00 0.00; O 0.14 -0.68 -1.01; O -0.61 0.35 1.04; Zn -1.32 -1.37 0.31; Zn -0.30 0.92 -2.05; Zn 0.56 -0.39 2.43; Ga -1.67 1.98 0.86; O -1.88 1.67 -1.07; O -0.07 -2.19 1.81; O 0.00 2.98 0.70; O 3.10 0.48 -0.27; O 1.04 2.27 -1.93; O -2.73 -1.31 -0.92; In 1.09 -2.54 -1.66", "imaginary_wavenumber_cm⁻¹": 1187}, "end": {"hydrogen_is": "a hydroxyl", "hydrogen": [{"nearest_O_Å": 0.976, "next_O_Å": 2.14, "between_those_O_Å": 3.09, "nearest_O's_metals": "Zn at 2.06 Å (3 O), Zn at 2.07 Å (4 O), In at 2.28 Å (6 O)", "Bader_charge_e": 0.59}]}, "end_over_the_start_eV": {"r²SCAN": 0.4, "HSE06": 0.47, "DD-PBE0": 0.48, "HISS": 0.47, "HSE06, relaxed": 0.49}, "barrier_eV": {"r²SCAN": 1.35, "HSE06": 1.47, "DD-PBE0": 1.51, "HISS": 1.62, "HSE06, relaxed": 1.47}, "barrier's_range_across_methods": {"eV": 0.27, "percent_of_their_mean": 18}, "zero-point_change_eV": -0.15, "rates": {"100 °C": {"prefactor_THz": 7200.0, "log10_of_the_rate_per_second": {"r²SCAN": -2.3, "HSE06": -3.9, "DD-PBE0": -4.6, "HISS": -6.0, "HSE06, relaxed": -4.1}, "range_in_decades": 3.7, "H's_rate_over_D's": 6.1}, "250 °C": {"prefactor_THz": 1400.0, "log10_of_the_rate_per_second": {"r²SCAN": 2.2, "HSE06": 1.0, "DD-PBE0": 0.6, "HISS": -0.5, "HSE06, relaxed": 0.9}, "range_in_decades": 2.6, "H's_rate_over_D's": 3.2}, "400 °C": {"prefactor_THz": 670.0, "log10_of_the_rate_per_second": {"r²SCAN": 4.7, "HSE06": 3.9, "DD-PBE0": 3.5, "HISS": 2.7, "HSE06, relaxed": 3.8}, "range_in_decades": 2.0, "H's_rate_over_D's": 2.4}}}]}, {"charge": "−1", "start": {"hydrogen_is": "H on metal", "hydrogen": [{"nearest_O_Å": 2.434, "its_metals": "Zn at 1.65 Å (3 O), Ga at 1.81 Å (5 O)", "Bader_charge_e": -0.47}]}, "search": "43 relaxations at neighbouring places, 17 NEBs and 23 saddles", "ionising": "It can give electrons to the conduction band, as it becomes a hydroxyl. In r²SCAN the lowest such way found has its top 1.46 eV over the start. That is only an upper bound, and has no rate, since the band lies well over its true edge at this k-point.", "hops": [{"hop": "H moves among the metals", "saddles_on_the_way": 3, "H_moves_Å": [4.38], "film's_change": {"furthest_move": "O by 1.64 Å", "move_over_0.5_Å": "6 O", "bonds_broken": "2 Ga–O and 3 Zn–O", "bonds_made": "3 In–O, 1 Ga–O and 1 Zn–O"}, "saddle": {"its_unstable_mode_moves_most": "H", "hydrogen": [{"nearest_O_Å": 2.234, "its_metals": "Zn at 1.58 Å (3 O), Ga at 2.06 Å (4 O)", "Bader_charge_e": -0.46}], "atoms_within_3.5_Å_of_the_moving_H_xyz": "H 0.00 0.00 0.00; Zn -0.78 1.25 -0.57; Ga 1.57 -1.17 0.64; O 0.60 -2.00 -0.80; O 0.94 -0.22 2.13; In 1.50 -0.36 -2.09; O -0.52 2.52 0.86; O 0.28 1.39 -2.32; Zn 0.81 1.74 1.98; Zn -1.00 -0.49 2.52; O 2.89 -0.46 -0.49; Ga -1.01 -2.87 -0.28; O -1.31 -2.27 1.57; O -2.46 1.12 -1.43; O -1.99 -1.92 -1.76; Ga -3.22 -0.49 -1.24", "imaginary_wavenumber_cm⁻¹": 222}, "end": {"hydrogen_is": "H on metal", "hydrogen": [{"nearest_O_Å": 2.485, "its_metals": "Zn at 1.62 Å (3 O), Zn at 1.71 Å (3 O)", "Bader_charge_e": -0.45}]}, "end_over_the_start_eV": {"r²SCAN": -0.05, "HSE06": -0.06, "DD-PBE0": -0.06, "HISS": -0.07, "HSE06, relaxed": -0.05}, "barrier_eV": {"r²SCAN": 0.36, "HSE06": 0.39, "DD-PBE0": 0.4, "HISS": 0.45, "HSE06, relaxed": 0.4}, "barrier's_range_across_methods": {"eV": 0.09, "percent_of_their_mean": 23}, "zero-point_change_eV": -0.02, "other_saddles_that_slow_it": [{"over_r²SCAN's_highest_eV": {"r²SCAN": -0.07, "HSE06": -0.07, "DD-PBE0": -0.07, "HISS": -0.04}, "imaginary_wavenumber_cm⁻¹": 111, "zero-point_change_eV": -0.03, "prefactor_THz": {"100 °C": 1.2, "250 °C": 0.91, "400 °C": 0.79}}], "rates": {"100 °C": {"prefactor_THz": 0.8, "log10_of_the_rate_per_second": {"r²SCAN": 7.0, "HSE06": 6.6, "DD-PBE0": 6.5, "HISS": 5.7, "HSE06, relaxed": 6.5}, "range_in_decades": 1.3, "H's_rate_over_D's": 1.3}, "250 °C": {"prefactor_THz": 0.69, "log10_of_the_rate_per_second": {"r²SCAN": 8.3, "HSE06": 8.0, "DD-PBE0": 7.9, "HISS": 7.4, "HSE06, relaxed": 8.0}, "range_in_decades": 0.9, "H's_rate_over_D's": 1.2}, "400 °C": {"prefactor_THz": 0.66, "log10_of_the_rate_per_second": {"r²SCAN": 9.0, "HSE06": 8.8, "DD-PBE0": 8.7, "HISS": 8.3, "HSE06, relaxed": 8.8}, "range_in_decades": 0.7, "H's_rate_over_D's": 1.2}}, "notes": ["Its rates, and H's over D's (in r²SCAN), count the other saddle given too, while the barrier and the prefactor beside them are those of r²SCAN's highest alone. A height over it is from single points at both saddles, as the search left them, with spin tested only at a narrow gap. Relaxed HSE06 takes HSE06's."]}, {"hop": "H moves among the metals", "saddles_on_the_way": 1, "H_moves_Å": [2.66], "film's_change": {"furthest_move": "O by 1.36 Å", "move_over_0.5_Å": "5 O", "bonds_broken": "2 Ga–O and 2 Zn–O", "bonds_made": "2 In–O and 1 Ga–O"}, "saddle": {"its_unstable_mode_moves_most": "H", "hydrogen": [{"nearest_O_Å": 2.265, "its_metals": "Zn at 1.75 Å (3 O)", "Bader_charge_e": -0.47}], "atoms_within_3.5_Å_of_the_moving_H_xyz": "H 0.00 0.00 0.00; Zn -0.41 1.51 -0.79; O -0.91 -0.10 -2.07; Zn -2.16 -0.55 -0.50; O 0.84 0.15 2.13; Ga 2.11 0.49 0.81; Zn -0.53 -1.15 2.37; Ga 0.44 -1.34 -2.40; O -0.37 2.66 0.80; O 2.08 1.87 -0.40; In 1.43 -2.58 0.45; O -2.36 -0.89 1.66; O 2.84 -1.04 -0.13; O -0.49 -2.87 1.19; O 0.83 -2.85 -1.48", "imaginary_wavenumber_cm⁻¹": 378}, "end": {"hydrogen_is": "H on metal", "hydrogen": [{"nearest_O_Å": 2.477, "its_metals": "Zn at 1.60 Å (3 O), Zn at 1.74 Å (3 O)", "Bader_charge_e": -0.42}]}, "end_over_the_start_eV": {"r²SCAN": 0.31, "HSE06": 0.32, "DD-PBE0": 0.31, "HISS": 0.28}, "barrier_eV": {"r²SCAN": 1.06, "HSE06": 1.1, "DD-PBE0": 1.13, "HISS": 1.27, "HSE06, relaxed": 1.12}, "barrier's_range_across_methods": {"eV": 0.2, "percent_of_their_mean": 18}, "zero-point_change_eV": -0.07, "rates": {"100 °C": {"prefactor_THz": 7.7, "log10_of_the_rate_per_second": {"r²SCAN": -1.5, "HSE06": -2.0, "DD-PBE0": -2.4, "HISS": -4.2, "HSE06, relaxed": -2.2}, "range_in_decades": 2.8, "H's_rate_over_D's": 1.8}, "250 °C": {"prefactor_THz": 4.7, "log10_of_the_rate_per_second": {"r²SCAN": 2.4, "HSE06": 2.1, "DD-PBE0": 1.8, "HISS": 0.5, "HSE06, relaxed": 1.9}, "range_in_decades": 2.0, "H's_rate_over_D's": 1.6}, "400 °C": {"prefactor_THz": 3.7, "log10_of_the_rate_per_second": {"r²SCAN": 4.6, "HSE06": 4.3, "DD-PBE0": 4.1, "HISS": 3.1, "HSE06, relaxed": 4.2}, "range_in_decades": 1.5, "H's_rate_over_D's": 1.4}}, "notes": ["At the end, relaxing in HSE06 led to another structure, with a move of 0.6 Å, so that has no value."]}]}], "note_on_the_runs": "A run of rough relaxations has up to four, with the time of all and the steps of the longest.", "run_times": ["rough r²SCAN relaxations of a search, in our DFT code, 17 runs (172 atoms): 136 to 552 s each on 8 vCPUs (AMD EPYC).", "rough r²SCAN bands, with their saddles and descents, in our DFT code, 74 runs (172 atoms): 128 to 2,783 s each on 8 vCPUs (AMD EPYC, AMD EPYC 9755, Intel Xeon).", "a rough r²SCAN saddle and its descents, in our DFT code, 3 runs (172 atoms): 205 to 486 s each on 4 vCPUs (AMD EPYC, AMD EPYC 9755, Intel Xeon).", "r²SCAN saddle search and single point, in our DFT code, 7 runs (172 atoms): 261 to 616 s each on 8 vCPUs (AMD EPYC, AMD EPYC 9755).", "single points in HSE06, DD-PBE0, HISS, with the search for lower states, in our DFT code, 5 runs (172 atoms): 39 to 54 s each on one H100.", "HSE06 saddle search and single point, in our DFT code, 3 runs (172 atoms): 28 to 30 s each on one H100.", "r²SCAN relaxation and single point, in our DFT code, 6 runs (172 atoms): 216 to 721 s each on 8 vCPUs (AMD EPYC, AMD EPYC 9755, Intel Xeon).", "single points in HSE06, DD-PBE0, HISS, with the search for lower states, in our DFT code, 7 runs (172 atoms): 43 to 68 s each on one H200.", "HSE06 relaxation and single point, in our DFT code, 4 runs (172 atoms): 22 to 32 s each on one H200.", "the whole cell's rough r²SCAN force constants, by finite differences, in our DFT code, 5 runs (172 atoms): 177 to 204 s each on one H200.", "the whole cell's rough r²SCAN force constants, by finite differences, in our DFT code, 5 runs (172 atoms): 176 to 228 s each on one H100.", "HSE06 relaxation and single point, in our DFT code, 2 runs (172 atoms): 23 to 25 s each on one H100.", "HSE06 saddle search and single point, in our DFT code, 3 runs (172 atoms): 27 to 34 s each on one H200.", "single points in r²SCAN, HSE06, DD-PBE0, HISS, with the search for lower states, in our DFT code, 3 runs (172 atoms): 41 to 60 s each on one H100."]}